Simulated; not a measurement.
{"formula": "Ti8GaSi2", "space_group": "C2/m", "property": "magnetic ground state among collinear orders", "method": {"name": "r²SCAN", "program": "dft", "known_error": "On metals with no moment on V to Ni or in an f shell in our tests, it told rightly whether a magnet has a net moment or is an antiferromagnet in 4 of 7, gave moments to 7 of 18 that have no magnetic order, and made weak magnets' moments several times too large. Its competing phases and elements may have used any of our builds. Put on one zero, their energies agreed within 0.13 meV per atom in nine of ten, but about one magnetic run in fifty ended in another state."}, "notes": ["The moments are spins alone, and a site's is that within a sphere whose radius is about 0.4 of its atom's shortest bond.", "A label such as Ti1 counts that element's sites, in the structure's order.", "r²SCAN can give a metal moments that are too large, or that the real one lacks, and can choose the wrong order."], "caution": "Some of these results are doubtful; see the notes after them.", "structure": {"cell": {"a": 13.963, "b": 4.214, "c": 6.796, "beta": 117.72}, "sites": [["Ti", "4i", 0.0932, 0, 0.4462], ["Ti", "4i", 0.1777, 0, 0.9088], ["Ti", "4i", 0.3304, 0, 0.7557], ["Ti", "4i", 0.47, 0, 0.2514], ["Ga", "2a", 0, 0, 0], ["Si", "4i", 0.304, 0, 0.3417]], "relaxed_in": "r²SCAN", "starting_structure": "a calculated one from the Alexandria database"}, "values": {"magnetic_order": "antiferromagnetic", "kind_of_order_is_decided_in_this_method": true, "net_moment_μB_per_formula_unit": 0.0, "site_moments_μB": {"Ti1": [0.61, -0.61], "Ti2": [0.62, -0.62], "Ti3": [0.41, -0.41], "Ti4": [0.67, -0.67]}, "list_of_orders": [{"order": "spins opposed in none of the Ti2–Ti4 pairs at 2.74 Å, none of the Ti1–Ti2 pairs at 2.80 Å, all of the Ti2–Ti2 pairs at 2.82 Å and none of the Ti4–Ti4 pairs at 3.84 Å (0.2 to 0.9 μB on only 3/4 of the Ti)", "energy_meV_per_magnetic_atom": -4.6}, {"order": "spins opposed in none of the Ti2–Ti4 pairs at 2.74 Å, all of the Ti1–Ti2 pairs at 2.80 Å, all of the Ti2–Ti2 pairs at 2.82 Å and none of the Ti4–Ti4 pairs at 3.84 Å (0.4 to 0.7 μB on only 3/4 of the Ti)", "energy_meV_per_magnetic_atom": -2.6}, {"order": "spins opposed in none of the Ti2–Ti4 pairs at 2.74 Å, all of the Ti1–Ti2 pairs at 2.80 Å, none of the Ti2–Ti2 pairs at 2.82 Å and none of the Ti4–Ti4 pairs at 3.84 Å (0.3 to 0.7 μB on Ti)", "energy_meV_per_magnetic_atom": -1.1}, {"order": "the ground state's order (spins opposed in all of the Ti2–Ti4 pairs at 2.74 Å, none of the Ti1–Ti2 pairs at 2.80 Å, none of the Ti2–Ti2 pairs at 2.82 Å and all of the Ti4–Ti4 pairs at 3.84 Å)", "energy_meV_per_magnetic_atom": 0.0}, {"order": "parallel spins (0.3 to 0.8 μB on only 3/4 of the Ti)", "energy_meV_per_magnetic_atom": 0}]}, "ground_state": {"method": "r²SCAN", "program": "dft", "energy_above_hull_meV_per_atom": 74}, "notes_on_the_results": {"notes": ["By their coarse meshes of k-points, the list's energies can be several meV off.", "Spins are parallel out to 2.65 Å, and opposed in all of the Ti2–Ti3 pairs at 2.77 Å and in none of the Ti2–Ti2 pairs at 2.78 Å.", "This is the lowest state found from 44 collinear starts. The list's distances and energies, per Ti, are from rougher runs with fewer k-points, on the structure relaxed from parallel spins. With the two compared states relaxed and with the full k-points, this state lies 5.8 meV per Ti below parallel spins. The order that is lowest in the list ends 1.1 meV per Ti above this one. The list leaves out further states, from −1.0 up."]}}